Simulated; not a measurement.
{"title": "Diffusion of Si through Ti, by vacancies", "series": ["Guests in Ti, on the host's site", "Si in elemental metals, on the host's site"], "method": "Plane-wave PAW DFT in our DFT code, in a neutral periodic cell of the ideal crystal, of fixed size, at 0 K, with no zero-point energy or spin–orbit coupling. The learned potential PET-OMat-S 1.0 proposed starting structures, and gives none of the values. r²SCAN relaxed them with quicker settings: a 2×2×2 k-mesh, a smearing of 0.2 eV, coarser grids, larger cores for a host's late metals, and plane waves that fade out around 390 eV. r²SCAN's energies are single points at those structures, on a 6×6×5 mesh (interpolated from a coarser one) with that cutoff at 390 eV and a search for lower electronic and magnetic states, and are extrapolated from a smearing of 0.1 eV to none. PBEsol, RPBE and optB86b-vdW gave single points on the coarse mesh, with spin only where r²SCAN has moments and with those structures stretched to each one's own lattice, and take r²SCAN's correction for the mesh.", "search": "The potential found 8 forms and tried 44 paths between them. r²SCAN then made 9 relaxations, screened the saddles that could matter by single points, and made 4 climbing-image elastic bands, from bent starts. No saddle's vibrations were calculated. The search allows one vacancy, within 5.2 Å of the guest, and at most one host atom on a wrong site, so it leaves out clusters of vacancies. This is diffusion through the perfect lattice, while in a real film grain boundaries are often much faster.", "definitions": "The migration barrier is the highest saddle of the lowest path found on which the guest can travel without end, over the defect's lowest form. The pair has to travel as a whole, so the vacancy must also get round the guest, or leave it and come back. A binding energy is positive where the two attract. The activation energies are the highest saddle over the lone guest on its site, with and without the cost of making the vacancy, and hold at low temperature while few guests are paired. But where a vacancy costs less than the binding energy, most guests on these sites are paired in equilibrium, so the one with equilibrium vacancies counts from the pair, and equals the migration barrier. Clusters aren't allowed for. A guest that prefers another sort of site has to pay that difference too. A removed host atom joins the host. A relaxation volume is by how much the defect would swell the crystal at a fixed shape (which the bulk modulus also assumes), and directions are on the conventional cell's three axes.", "known_errors": "Against measurements, the main method's activation energies were 7% off on average (0.23 eV, and at worst 32% too low, for Pt in Pt) for self-diffusion in 9 metals, and 6% off on average (0.22 eV, and at worst 17% too high, for Al in Zr) for 14 solutes in Ni, W, Ti and Zr. Differences between guests in one host were off by 0.28 eV, which is 74% of their mean size, and 10 of the 11 over 0.3 eV had the right sign. That misses our mark for the differences. The barrier wasn't checked apart from the other terms. In tests, a final mesh 1.6 times as dense moved 9 barriers by 0.01 eV on average (0.4% of their size, and 0.03 eV at most), and 21 vacancies' formation energies by 0.03 eV on average (1.4% of their size, and 0.13 eV at most). Cells of twice the size moved 14 barriers by 0.09 eV on average (3.0% of their size, and 0.39 eV at most), and 12 vacancies' formation energies by 0.07 eV on average (2.3% of their size, and 0.29 eV at most). VASP in our DFT code's place moved 7 barriers by 0.01 eV on average (0.3% of their size, and 0.02 eV at most), and 4 vacancies' formation energies by 0.01 eV on average (0.3% of their size, and 0.02 eV at most). The search can miss a lower path or form. Of 53 routes that a test searched again, twice as hard and with other potentials, 4 ended with a saddle or a resting form over 0.1 eV lower, and 2 with one that much higher, by up to 23% of the barrier. Binding energies are less sure in proportion. The denser mesh moved 7 of them by 0.03 eV on average (9% of their size, and 0.06 eV at most), and the larger cells moved 10 by 0.04 eV (10%, and 0.14 eV at most).", "host": {"name": "Ti", "structure": "hexagonal close-packed", "space_group": "P6_3/mmc (194)", "r²SCAN lattice constants, Å": [2.936, 2.936, 4.639], "r²SCAN bulk modulus, GPa": 117, "supercell": "96 sites, at least 11.74 Å from their images"}, "values": {"migration barrier, eV": {"r²SCAN": 1.18, "PBEsol": 1.12, "RPBE": 1.04, "optB86b-vdW": 1.06}, "vacancy's formation energy, eV": {"r²SCAN": 2.34, "PBEsol": 2.22, "RPBE": 2.08, "optB86b-vdW": 2.18}, "activation energy with equilibrium vacancies, eV": {"r²SCAN": 3.41, "PBEsol": 3.29, "RPBE": 3.06, "optB86b-vdW": 3.17}, "binding energy of the lowest pair, eV": {"r²SCAN": 0.11, "PBEsol": 0.05, "RPBE": 0.06, "optB86b-vdW": 0.07}, "activation energy at a fixed concentration of vacancies, eV": {"r²SCAN": 1.07, "PBEsol": 1.07, "RPBE": 0.97, "optB86b-vdW": 0.99}, "r²SCAN binding energy of a pair 5.09 Å apart, partly with the quicker settings, eV": 0.0, "the path's highest hop that moves the guest": {"in which": "the guest moves 3.07 Å", "its top over the lowest pair, eV": {"r²SCAN": 1.18, "PBEsol": 1.12, "RPBE": 1.04, "optB86b-vdW": 1.06}}, "directions": "That barrier is for travel within the (0 0 1) plane or any equivalent. A vacancy that goes further than 5.2 Å from the guest wasn't tried, and might open more directions at that barrier.", "migration barrier in all three dimensions (an upper bound), eV": {"r²SCAN": 1.56, "PBEsol": 1.43, "RPBE": 1.33, "optB86b-vdW": 1.35}, "agreement": "r²SCAN, PBEsol, RPBE and optB86b-vdW put the migration barrier from 1.04 to 1.18 eV, a spread of 12% of r²SCAN's value."}, "rates": {"about": "Each is log₁₀ of a rate in s⁻¹, as ν exp(−E/kT) with that functional's energy. ν is 4.6 THz, the frequency in a sine-shaped well of the limiting hop's r²SCAN height, length and mass. That leaves out the entropy and the number of equivalent hops, which can add two or more decades, and an error of 0.1 eV is 0.75 decades at 400 °C.", "one pair's passages over the highest saddle": {"100 °C": {"r²SCAN": -3.3, "PBEsol": -2.5, "RPBE": -1.4, "optB86b-vdW": -1.6}, "400 °C": {"r²SCAN": 3.8, "PBEsol": 4.3, "RPBE": 4.9, "optB86b-vdW": 4.8}, "800 °C": {"r²SCAN": 7.1, "PBEsol": 7.4, "RPBE": 7.8, "optB86b-vdW": 7.7}}, "one guest atom's, with equilibrium vacancies": {"100 °C": {"r²SCAN": -33.4, "PBEsol": -31.7, "RPBE": -28.6, "optB86b-vdW": -30.1}, "400 °C": {"r²SCAN": -12.9, "PBEsol": -12.0, "RPBE": -10.2, "optB86b-vdW": -11.0}, "800 °C": {"r²SCAN": -3.4, "PBEsol": -2.8, "RPBE": -1.7, "optB86b-vdW": -2.2}}}, "the lowest form, in r²SCAN": {"form": "The guest is on a site of Ti, 0.05 Å from its centre. Empty site: Ti (2.9 Å from the guest).", "guest's nearest atoms' distances, Å": {"Ti": [2.74, 2.76, 2.76, 2.76, 2.77, 2.81, 2.82, 2.85, 2.85, 2.91, 2.91]}, "guest's moment, μB": 0.01, "relaxation volume, Å³": -13.4, "atoms around the guest (x y z from it, Å)": "Ti 1.45 -0.84 -2.16; Ti 0.16 1.54 2.29; Ti -1.25 -0.91 2.29; Ti 0.02 1.61 -2.24; Ti -1.39 -0.82 -2.24; Ti 1.37 -2.45 0.17; Ti 2.81 0.03 0.16; Ti -1.43 2.46 0.06; Ti -2.85 0.01 0.06; Ti 1.48 2.50 0.01; Ti -1.42 -2.54 0.01"}, "the highest saddle, in r²SCAN": {"on a hop in which": "the guest moves 3.07 Å", "guest's nearest atoms' distances, Å": {"Ti": [2.55, 2.7, 2.7, 2.71, 2.94, 2.94, 2.95, 2.95]}, "guest's moment, μB": 0.0, "relaxation volume, Å³": -10.6, "atoms around the guest (x y z from it, Å)": "Ti 0.00 2.55 0.00; Ti 0.00 -1.27 2.38; Ti 0.00 -1.27 -2.39; Ti 0.00 -2.71 0.00; Ti -1.44 1.36 2.18; Ti -1.44 1.36 -2.18; Ti 1.44 1.36 2.18; Ti 1.44 1.36 -2.18"}, "path": {"about": "Energies here are r²SCAN's with the quicker settings, over form A, which is the lowest with the final ones. These hops can be repeated without end, and each round advances the guest by 2.54 Å along [2 1 0] on average.", "forms": {"A": {"energy, eV": 0.0, "form": "The guest is on a site of Ti, 0.05 Å from its centre. Empty site: Ti (2.9 Å from the guest)."}, "B": {"energy, eV": 0.02, "form": "The guest is on a site of Ti, 0.07 Å from its centre. Empty site: Ti (3.0 Å from the guest)."}}, "hops": [{"from": "A", "to": "B", "in which": "an atom of Ti moves 2.58 Å", "top, eV": 0.52}, {"from": "B", "to": "B", "in which": "the guest moves 3.07 Å", "top, eV": 1.16}, {"from": "B", "to": "B", "in which": "an atom of Ti moves 2.57 Å", "top, eV": 0.35}, {"from": "B", "to": "A", "in which": "an atom of Ti moves 2.58 Å", "top, eV": 0.52}]}, "run_times": ["r²SCAN relaxation of the perfect supercell, in our DFT code (96 atoms): 96 s on 16 vCPUs (AMD EPYC).", "r²SCAN single points at the full cutoff, on the fine mesh with a search for lower electronic states, and on the coarse mesh, in our DFT code, 7 runs (95 to 96 atoms): 514 to 3,738 s each on 16 vCPUs (AMD EPYC, Intel Xeon).", "single points in PBEsol, RPBE, optB86b-vdW, in our DFT code, 4 runs (95 to 96 atoms): 118 to 3,257 s each on 8 vCPUs (AMD EPYC).", "relaxations of a reference crystal or molecule in each functional, in our DFT code, 4 runs (2 to 8 atoms): 5 to 12 s each on 8 vCPUs (AMD EPYC).", "a search for forms and paths with the learned potential PET-OMat-S 1.0, which only proposes structures (95 atoms): 273 s on 8 vCPUs (AMD EPYC).", "a stretch of the search for the lowest path, which is many r²SCAN relaxations and elastic bands, in our DFT code (95 atoms): 2,615 s on 16 vCPUs (AMD EPYC).", "a search for single sites' forms with the learned potential PET-OMat-S 1.0, which only proposes structures, 2 runs (95 to 96 atoms): 31 to 112 s each on 4 vCPUs (AMD EPYC, Intel Xeon).", "r²SCAN relaxations of one site, in our DFT code, 2 runs (95 to 96 atoms): 158 to 255 s each on 8 vCPUs (AMD EPYC)."]}